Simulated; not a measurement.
{"formula": "Ca2AlMoO5", "space_group": "Cc", "property": "refractive index and optical absorption", "method": {"name": "r²SCAN+U by independent particles, moved to HSE06's gap, without excitons, local fields, phonons or spin–orbit coupling", "program": "dft", "known_error": "We have no test on magnets, and in our tests on 54 other crystals with direct gaps over 1.2 eV, it missed the refractive index measured below the gap by 3% on average."}, "notes": ["In a magnet one shift for all transitions is crude, and those within an ion's own shell, which colour many such crystals, are missing.", "The onsets share the error of HSE06's gap. In our one test on a magnet of a 4d or 5d metal HSE06's gap was about 2 eV wider than the measured one, and in 44 magnetic insulators of 3d metals it missed by 0.7 eV on average.", "The remaining notes are on the crystal's structure and ground state.", "The gap in r²SCAN+U may be too narrow, but a U on Mo or W can also open a gap in a crystal that is really a metal.", "r²SCAN+U can choose the wrong magnetic order, or give one to a crystal that really has none."], "caution": "Some of these results are doubtful; see the notes after them.", "values": {"refractive_index_at_long_wavelengths": 1.97, "electronic_permittivity": 3.88, "refractive_index_at_589_nm": 2.03, "refractive_index_at_589_nm_by_polarisation": {"nearly perpendicular to the bc plane": 1.96, "at 5° from c": 2.06, "along b": 2.07}, "birefringence_at_long_wavelengths": 0.08, "birefringence_at_589_nm": 0.102, "abbe_number": null, "onset_of_direct_absorption_at_1_per_μm_eV": 3.33, "onset_above_band_gap_eV": 1.11, "onset_of_direct_absorption_at_10_per_μm_eV": 3.87, "direct_absorption_at_589_nm_per_μm": 0, "efficiency_of_an_ideal_solar_cell_0.5_μm_thick_by_direct_absorption_percent": 2.0}, "structure": {"cell": {"a": 15.267, "b": 5.768, "c": 5.623, "beta": 110.55}, "sites": [["Ca", "4a", 0, 0.2185, 0], ["Ca", "4a", 0.2289, 0.2735, 0.1368], ["Al", "4a", 0.361, 0.1756, 0.7741], ["Mo", "4a", 0.1134, 0.2518, 0.5696], ["O", "4a", 0.0904, 0.4465, 0.8533], ["O", "4a", 0.1356, 0.0514, 0.2872], ["O", "4a", 0.2621, 0.3399, 0.7515], ["O", "4a", 0.3588, 0.0733, 0.4658], ["O", "4a", 0.465, 0.3337, 0.8897]], "relaxed_in": "r²SCAN+U (U = 2.7 eV on Mo)", "starting_structure": "a calculated one from the Materials Project"}, "ground_state": {"method": "r²SCAN+U", "program": "dft", "energy_above_hull_meV_per_atom": 26, "magnetic_order": "antiferromagnetic"}, "notes_on_the_results": {"notes": ["Every transition is moved down by 0.05 eV, which makes the least direct gap 2.79 eV, as in HSE06. The band gap in HSE06 is 2.22 eV, and without phonons nothing is absorbed between the two.", "The transition across r²SCAN+U's least direct gap, at Γ, is forbidden or nearly so: its Kane energy 2|p|²/m is under 0.01 eV. The first transition at that point whose mean Kane energy is 1 eV or more lies 2.23 eV higher.", "Direct absorption that is under 1 per μm, but can still matter in a thick piece, begins at the least direct gap of 2.79 eV.", "Some polarisation reaches 1 per μm at 3.26 eV, and at 3.40 eV all of them do, a spread of 0.14 eV. The first polarisation lies nearly perpendicular to the bc plane and the last at 31° from c, 65° apart.", "Up to 10 eV, the mean ε₂, smoothed, has peaks of 1.6 at 4.1 eV and 4.7 at 8.4 eV.", "The mean index rises by 0.0511 from 656 to 486 nm, for an Abbe number of 20.1, which doesn't count, since with phonons the crystal would absorb some of that light across its indirect gap.", "Sunlight (AM1.5G) offers 10.2 mA/cm² above the band gap of 2.22 eV, of which a film 500 nm thick on a mirror, with no reflection at its front, absorbs 1.2 by direct transitions. With only the radiative loss of a perfect absorber with that gap, a film's efficiency would be 2.0%. With so indirect a gap a real film also absorbs with a phonon's help, as silicon does, and could be far more efficient.", "HSE06 can hold up moments and open a false gap in a compound of a 4d or 5d metal that is really a metal, as many ruthenates and molybdates are."]}, "run_times": {"this_property": ["HSE06 single point with band energies (18 atoms, 32 k-points, bands at 4 k-points, spin-polarised): 80 s on 16 vCPUs (AMD EPYC).", "PBEsol+U single point (18 atoms, 15 k-points, spin-polarised): 14 s on 4 vCPUs (AMD EPYC).", "HSE06 single point (18 atoms, 32 k-points, spin-polarised): 3.7 min on 16 vCPUs (AMD EPYC).", "r²SCAN+U single point with independent-particle optics, 2 runs (18 atoms, 160 k-points, spin-polarised): 91 s (1 k-point for the optics, 58 empty bands) and 26 min (82 empty bands) on 16 vCPUs (AMD EPYC).", "Together these used 8.6 vCPU-hours."]}}